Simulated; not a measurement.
{"material": "V₃Sn on AlN(10-10)", "family": "contacts to nitride semiconductors", "design": {"semiconductor": "AlN", "face": "(10-10)", "contact": "V3Sn"}, "name": "V₃Sn on AlN(10-10)", "semiconductor": "AlN", "semiconductor_face": "(10-10)", "contact": "V3Sn", "contact_structure": "relaxed from COD 1540204", "contact_space_group": "Pm-3n", "spin": "none, so any magnetic order is left out", "terminating_element": null, "segregated_element": null, "method": "Periodic cells of alternating semiconductor and contact, each with two interfaces and its own orientation of the contact, which takes the strain. The learned potential PET-MAD chose each cell's endings and arrangement. Our DFT code then relaxed all but the semiconductor's middle in r²SCAN (PAW, 480 eV). A barrier joins r²SCAN's Fermi level to the bulk's HSE06 band edges through the electrostatic potential in that middle, with spin–orbit coupling in the valence edge. It and the interface energy are means of the cell's two interfaces. The interface energy is against the bulk semiconductor and the strained contact, whose strain energy is the learned potential's, at the chemical potentials given, which are in the middle of any range that is left free, and against the pure element for any added atoms. That with no reservoir has each cell at the potentials that favour it least, of those that the two crystals allow. A relaxation has settled once its forces are under 0.12 eV/Å and the next step promises under 0.03 eV, or once they are under 0.35 eV/Å and two steps have gained under 0.03 eV.", "check_against_measurements": {"summary": "This method failed its comparison with measurements on such contacts. Against published electron barriers of 13 contacts on GaN and AlN, it was 1.16 eV off (root mean square), though studies of n-type and p-type layers differ by more than that among themselves. Within one study, the difference between two contacts was 1.00 eV off, which is worse than the 0.42 eV of predicting none. AlGaN₂, BN, most compounds and interface energies are unchecked. That comparison came before the search was made to favour stoichiometric faces, and a rerun of most of its cases was still worse than predicting none. The calculated gaps of GaN and AlN are 3.15 and 5.61 eV, against a measured 3.43 (Liu et al., MRS Proceedings) and 6.02 (Physical Review B 82, 075208, 2010). So these values are this method's, and aren't known to be a real contact's.", "properties": {}}, "notes": ["with one cell, the barrier is that of the arrangement found, and another search could give a different one", "every interface is clean and at 0 K; the search lets the outer 3 to 4 Å of each crystal mix, which for a reactive metal can take up most or all of the contact, as that may be only 11 Å thick", "the search is short and can miss the lowest arrangement, and the barriers have no image lowering or band bending", "the k-mesh is shifted to leave out the zone's centre, so states at a band's very edge aren't sampled; a negative barrier means that the Fermi level lies in the band, and its size is rough", "VASP supplied the band edges' small steps from the k-mesh to the true extrema, and the spin–orbit shift", "in choosing the cells, any more or less N than a stoichiometric face has was priced at whichever end of the semiconductor's range of chemical potentials favours it least"], "caution": "Some of these results are doubtful; see the notes after them.", "electron_barrier_eV": 2.13, "hole_barrier_eV": 3.48, "hse06_band_gap_eV": 5.61, "interface_energy_J_per_m2": 2.13, "interface_energy_with_no_reservoir_J_per_m2": 2.16, "values_are": "means over the cells", "cells_without_a_result": 0, "barrier_standard_error_eV": 0.27, "barrier_standard_error_is": "from the 0.27 eV by which such a contact's cells usually scatter", "chemical_potentials_against_the_elements_eV": {"Al": -1.63, "N": -1.63, "V": -0.09, "Sn": -0.27}, "cells": [{"contact_face": "(100)", "contact_strains_percent": [0.8, -5.6], "area_angstrom2": 46.3, "formula": "Al54N54Sn14V40", "electron_barrier_eV": 2.13, "hole_barrier_eV": 3.48, "interface_energy_J_per_m2": 2.13, "k_mesh": [6, 4, 1], "largest_force_eV_per_angstrom": 0.162, "relaxation_settled": false, "thickest_mixed_layer_angstrom": 0.0, "contact_atoms": 54, "contact_atoms_over_3.6_angstrom_from_the_semiconductors": 38, "structure_from_the_learned_potential": {"lattice_angstrom": [[0.0, 4.974, 0.0], [-9.318, 0.0, 0.0], [1.553, 2.491, 41.728]], "species": ["V", "V", "V", "V", "Sn", "Sn", "V", "V", "Sn", "Sn", "V", "V", "V", "V", "N", "N", "Al", "N", "Al", "Al", "Al", "Al", "Al", "N", "N", "N", "N", "N", "N", "Al", "Al", "Al", "N", "N", "N", "Al", "Al", "Al", "Al", "N", "Al", "N", "Al", "N", "Al", "N", "Al", "N", "Al", "N", "Al", "N", "Al", "N", "Al", "N", "Al", "N", "Al", "N", "Al", "N", "Al", "N", "Al", "N", "Al", "N", "Al", "N", "Al", "N", "Al", "N", "Al", "N", "Al", "N", "Al", "N", "Al", "N", "Al", "N", "Al", "N", "Al", "N", "Al", "N", "Al", "N", "Al", "N", "Al", "N", "Al", "N", "Al", "Al", "Al", "N", "N", "N", "Al", "Al", "Al", "N", "N", "N", "N", "N", "N", "Al", "Al", "Al", "Al", "Al", "N", "Al", "N", "N", "V", "V", "V", "V", "Sn", "Sn", "V", "V", "Sn", "Sn", "V", "V", "V", "V", "V", "V", "Sn", "Sn", "V", "V", "V", "V", "V", "V", "V", "V", "V", "V", "Sn", "Sn", "V", "V", "Sn", "Sn", "V", "V", "V", "V", "V", "V"], "cartesian_positions_angstrom": [[-5.961, 1.794, -15.914], [-5.949, 4.351, -15.877], [-1.288, 1.75, -15.867], [-1.294, 4.363, -15.861], [-3.62, 3.047, -15.818], [-8.292, 3.069, -15.819], [-8.264, 0.58, -14.586], [-3.554, 0.547, -14.566], [-5.899, 0.674, -13.5], [-1.256, 0.595, -13.388], [-7.107, 3.137, -13.367], [-2.515, 3.072, -13.345], [-4.701, 3.134, -13.24], [-9.259, 3.048, -13.162], [-3.137, 3.1, -11.36], [-6.215, 3.09, -11.302], [-3.114, 5.01, -11.274], [-9.311, 3.098, -11.18], [-9.303, 4.975, -11.096], [-6.216, 4.939, -11.049], [-4.663, 2.492, -10.358], [-1.581, 2.501, -10.348], [-7.746, 2.489, -10.333], [-4.628, 0.605, -10.302], [-1.581, 0.605, -10.288], [-7.764, 0.607, -10.267], [-4.657, 3.082, -8.573], [-1.568, 3.084, -8.557], [-7.757, 3.082, -8.546], [-4.64, 4.98, -8.488], [-1.569, 4.98, -8.486], [-7.767, 4.975, -8.459], [-6.202, 0.598, -7.625], [-0.009, 0.599, -7.622], [-3.108, 0.603, -7.61], [-0.006, 2.499, -7.63], [-6.206, 2.497, -7.626], [-3.11, 2.498, -7.624], [-6.208, 0.012, -5.813], [-6.21, 3.087, -5.846], [-3.106, 0.012, -5.809], [-3.108, 3.089, -5.844], [-0.002, 0.012, -5.812], [-0.001, 3.088, -5.848], [-7.765, 2.501, -4.931], [-7.765, 0.602, -4.931], [-4.659, 2.501, -4.931], [-4.659, 0.602, -4.931], [-1.553, 2.501, -4.931], [-1.553, 0.602, -4.931], [-4.659, 0.014, -3.138], [-4.659, 3.089, -3.138], [-1.553, 0.014, -3.138], [-1.553, 3.089, -3.138], [-7.765, 0.014, -3.138], [-7.765, 3.089, -3.138], [-6.212, 2.501, -2.242], [-6.212, 0.602, -2.242], [-3.106, 2.501, -2.242], [-3.106, 0.602, -2.242], [0.0, 2.501, -2.242], [0.0, 0.602, -2.242], [-3.106, 0.014, -0.448], [-3.106, 3.089, -0.448], [0.0, 0.014, -0.448], [0.0, 3.089, -0.448], [-6.212, 0.014, -0.448], [-6.212, 3.089, -0.448], [-4.659, 2.501, 0.448], [-4.659, 0.602, 0.448], [-1.553, 2.501, 0.448], [-1.553, 0.602, 0.448], [-7.765, 2.501, 0.448], [-7.765, 0.602, 0.448], [-1.553, 0.014, 2.242], [-1.553, 3.089, 2.242], [-7.765, 0.014, 2.242], [-7.765, 3.089, 2.242], [-4.659, 0.014, 2.242], [-4.659, 3.089, 2.242], [-3.106, 2.501, 3.138], [-3.106, 0.602, 3.138], [0.0, 2.501, 3.138], [0.0, 0.602, 3.138], [-6.212, 2.501, 3.138], [-6.212, 0.602, 3.138], [0.0, 0.014, 4.931], [0.0, 3.089, 4.931], [-6.212, 0.014, 4.931], [-6.212, 3.089, 4.931], [-3.106, 0.014, 4.931], [-3.106, 3.089, 4.931], [-1.553, 2.499, 5.809], [-1.555, 0.603, 5.844], [-7.767, 2.5, 5.812], [-7.766, 0.602, 5.848], [-4.655, 2.499, 5.813], [-4.657, 0.601, 5.845], [-4.651, 4.984, 7.625], [-1.555, 4.986, 7.624], [-7.769, 4.986, 7.63], [-1.553, 3.091, 7.61], [-7.772, 3.087, 7.622], [-4.646, 3.085, 7.624], [-6.212, 2.49, 8.458], [-0.014, 2.495, 8.486], [-3.085, 2.494, 8.487], [-6.202, 0.597, 8.544], [-0.014, 0.598, 8.558], [-3.103, 0.596, 8.572], [-6.208, 3.096, 10.265], [-0.024, 3.092, 10.29], [-3.072, 3.093, 10.301], [-6.189, 4.978, 10.332], [-0.026, 4.989, 10.349], [-3.106, 4.98, 10.356], [-4.661, 2.455, 11.046], [-7.746, 2.49, 11.096], [-7.754, 0.613, 11.176], [-1.558, 2.522, 11.274], [-4.658, 0.605, 11.301], [-1.583, 0.612, 11.362], [-7.702, 0.568, 13.156], [-3.148, 0.649, 13.232], [-0.954, 0.592, 13.346], [-5.551, 0.656, 13.363], [-9.018, 3.088, 13.385], [-4.344, 3.164, 13.496], [-2.0, 3.037, 14.562], [-6.708, 3.07, 14.58], [-6.738, 0.586, 15.814], [-2.067, 0.563, 15.813], [-9.059, 1.879, 15.857], [-9.052, 4.243, 15.863], [-4.396, 1.866, 15.87], [-4.408, 4.285, 15.91], [-6.703, 3.072, 16.983], [-2.046, 3.055, 16.984], [-4.376, 3.052, 18.357], [-9.036, 3.056, 18.348], [-5.555, 0.568, 18.329], [-0.894, 0.569, 18.334], [-7.862, 0.57, 18.34], [-3.2, 0.567, 18.337], [-6.71, 3.064, 19.657], [-2.046, 3.061, 19.658], [-4.382, 4.232, 20.86], [-9.04, 4.231, 20.86], [-4.379, 1.885, 20.862], [-9.039, 1.887, 20.862], [-6.708, 0.576, 20.862], [-2.05, 0.573, 20.862], [-6.709, 3.064, 22.068], [-2.045, 3.061, 22.068], [-4.376, 3.054, 23.364], [-9.036, 3.056, 23.374], [-5.556, 0.57, 23.393], [-0.894, 0.57, 23.39], [-7.862, 0.57, 23.383], [-3.2, 0.569, 23.388], [-6.703, 3.073, 24.742], [-2.046, 3.056, 24.74]]}, "structure_relaxed_in_r2scan": {"lattice_angstrom": [[0.0, 4.974, 0.0], [-9.318, 0.0, 0.0], [1.545, 2.493, 41.697]], "species": ["V", "V", "V", "V", "Sn", "Sn", "V", "V", "Sn", "Sn", "V", "V", "V", "V", "N", "N", "Al", "N", "Al", "Al", "Al", "Al", "Al", "N", "N", "N", "N", "N", "N", "Al", "Al", "Al", "N", "N", "N", "Al", "Al", "Al", "Al", "N", "Al", "N", "Al", "N", "Al", "N", "Al", "N", "Al", "N", "Al", "N", "Al", "N", "Al", "N", "Al", "N", "Al", "N", "Al", "N", "Al", "N", "Al", "N", "Al", "N", "Al", "N", "Al", "N", "Al", "N", "Al", "N", "Al", "N", "Al", "N", "Al", "N", "Al", "N", "Al", "N", "Al", "N", "Al", "N", "Al", "N", "Al", "N", "Al", "N", "Al", "N", "Al", "Al", "Al", "N", "N", "N", "Al", "Al", "Al", "N", "N", "N", "N", "N", "N", "Al", "Al", "Al", "Al", "Al", "N", "Al", "N", "N", "V", "V", "V", "V", "Sn", "Sn", "V", "V", "Sn", "Sn", "V", "V", "V", "V", "V", "V", "Sn", "Sn", "V", "V", "V", "V", "V", "V", "V", "V", "V", "V", "Sn", "Sn", "V", "V", "Sn", "Sn", "V", "V", "V", "V", "V", "V"], "cartesian_positions_angstrom": [[-5.958, 1.733, -15.939], [-5.908, 4.318, -15.785], [-1.247, 1.709, -15.904], [-1.292, 4.319, -15.814], [-3.596, 2.94, -15.827], [-8.266, 3.046, -15.766], [-8.257, 0.533, -14.508], [-3.567, 0.415, -14.536], [-5.883, 0.749, -13.469], [-1.278, 0.653, -13.411], [-7.005, 3.197, -13.311], [-2.492, 3.111, -13.296], [-4.767, 3.2, -13.35], [-9.408, 3.101, -13.211], [-3.12, 3.12, -11.291], [-6.219, 3.111, -11.225], [-3.12, 5.01, -11.287], [-9.298, 3.121, -11.181], [-9.299, 4.986, -11.136], [-6.221, 4.947, -11.048], [-4.652, 2.505, -10.36], [-1.566, 2.514, -10.37], [-7.757, 2.498, -10.331], [-4.633, 0.617, -10.298], [-1.574, 0.622, -10.299], [-7.772, 0.62, -10.256], [-4.65, 3.089, -8.541], [-1.561, 3.091, -8.543], [-7.764, 3.084, -8.516], [-4.64, 4.987, -8.509], [-1.564, 4.987, -8.519], [-7.773, 4.978, -8.479], [-6.205, 0.602, -7.62], [-0.009, 0.599, -7.611], [-3.105, 0.601, -7.609], [-0.012, 2.5, -7.635], [-6.204, 2.502, -7.633], [-3.101, 2.499, -7.634], [-6.209, 0.014, -5.828], [-6.21, 3.089, -5.831], [-3.105, 0.014, -5.825], [-3.108, 3.089, -5.832], [-0.004, 0.012, -5.824], [-0.0, 3.088, -5.832], [-7.765, 2.501, -4.931], [-7.765, 0.602, -4.931], [-4.659, 2.501, -4.931], [-4.659, 0.602, -4.931], [-1.553, 2.501, -4.931], [-1.553, 0.602, -4.931], [-4.659, 0.014, -3.138], [-4.659, 3.089, -3.138], [-1.553, 0.014, -3.138], [-1.553, 3.089, -3.138], [-7.765, 0.014, -3.138], [-7.765, 3.089, -3.138], [-6.212, 2.501, -2.242], [-6.212, 0.602, -2.242], [-3.106, 2.501, -2.242], [-3.106, 0.602, -2.242], [0.0, 2.501, -2.242], [0.0, 0.602, -2.242], [-3.106, 0.014, -0.448], [-3.106, 3.089, -0.448], [0.0, 0.014, -0.448], [0.0, 3.089, -0.448], [-6.212, 0.014, -0.448], [-6.212, 3.089, -0.448], [-4.659, 2.501, 0.448], [-4.659, 0.602, 0.448], [-1.553, 2.501, 0.448], [-1.553, 0.602, 0.448], [-7.765, 2.501, 0.448], [-7.765, 0.602, 0.448], [-1.553, 0.014, 2.242], [-1.553, 3.089, 2.242], [-7.765, 0.014, 2.242], [-7.765, 3.089, 2.242], [-4.659, 0.014, 2.242], [-4.659, 3.089, 2.242], [-3.106, 2.501, 3.138], [-3.106, 0.602, 3.138], [0.0, 2.501, 3.138], [0.0, 0.602, 3.138], [-6.212, 2.501, 3.138], [-6.212, 0.602, 3.138], [0.0, 0.014, 4.931], [0.0, 3.089, 4.931], [-6.212, 0.014, 4.931], [-6.212, 3.089, 4.931], [-3.106, 0.014, 4.931], [-3.106, 3.089, 4.931], [-1.552, 2.5, 5.824], [-1.555, 0.602, 5.832], [-7.769, 2.499, 5.824], [-7.765, 0.6, 5.832], [-4.656, 2.5, 5.827], [-4.657, 0.602, 5.832], [-4.653, 4.986, 7.632], [-1.549, 4.985, 7.634], [-7.776, 4.985, 7.634], [-1.551, 3.087, 7.609], [-7.776, 3.084, 7.611], [-4.652, 3.085, 7.621], [-6.222, 2.49, 8.478], [-0.012, 2.497, 8.519], [-3.087, 2.498, 8.508], [-6.211, 0.596, 8.517], [-0.008, 0.6, 8.543], [-3.1, 0.6, 8.541], [-6.221, 3.104, 10.257], [-0.022, 3.106, 10.299], [-3.081, 3.101, 10.298], [-6.205, 4.981, 10.332], [-0.014, 4.997, 10.369], [-3.1, 4.988, 10.359], [-4.669, 2.456, 11.048], [-7.748, 2.495, 11.136], [-7.747, 0.63, 11.181], [-1.568, 2.518, 11.284], [-4.667, 0.621, 11.224], [-1.568, 0.629, 11.29], [-7.864, 0.614, 13.212], [-3.226, 0.712, 13.348], [-0.945, 0.624, 13.294], [-5.458, 0.712, 13.312], [-9.052, 3.139, 13.408], [-4.341, 3.236, 13.468], [-2.024, 2.896, 14.533], [-6.714, 3.018, 14.509], [-6.721, 0.559, 15.766], [-2.05, 0.45, 15.825], [-9.065, 1.834, 15.812], [-9.019, 4.193, 15.902], [-4.362, 1.832, 15.784], [-4.413, 4.219, 15.939], [-6.705, 3.046, 16.974], [-2.042, 2.951, 17.017], [-4.382, 2.943, 18.342], [-9.029, 2.957, 18.343], [-5.534, 0.469, 18.303], [-0.873, 0.474, 18.319], [-7.872, 0.475, 18.295], [-3.23, 0.461, 18.325], [-6.706, 3.069, 19.634], [-2.049, 2.926, 19.631], [-4.424, 4.14, 20.848], [-8.99, 4.142, 20.847], [-4.334, 1.819, 20.85], [-9.084, 1.821, 20.849], [-6.709, 0.584, 20.848], [-2.048, 0.425, 20.848], [-6.704, 3.068, 22.062], [-2.048, 2.926, 22.065], [-4.382, 2.949, 23.355], [-9.029, 2.963, 23.352], [-5.534, 0.475, 23.393], [-0.872, 0.479, 23.376], [-7.873, 0.48, 23.402], [-3.231, 0.467, 23.37], [-6.706, 3.052, 24.723], [-2.042, 2.96, 24.679]]}}], "notes_on_the_results": {"notes": ["the relaxation of cell 1 stopped before it had settled, so those values aren't a fully relaxed interface's"]}, "run_times": ["structure search with the learned potential PET-MAD (162 atoms): 689 s on 16 vCPUs (Intel Xeon).", "r²SCAN relaxation in our DFT code (162 atoms): 1,208 s on 16 vCPUs (Intel Xeon).", "r²SCAN single point in our DFT code (162 atoms): 2,642 s on 16 vCPUs (Intel Xeon)."]}